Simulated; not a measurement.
{"material": "amorphous Ta₆₀Nb₄₀ oxide", "nominal_atomic_percent": {"Nb": 11.43, "O": 71.43, "Ta": 17.14}, "how_its_cells_were_made": "The learned potential PET-MAD-S 1.6 cooled 6 melts of about 98 atoms (starting temperature 4100 to 4300 K) at 89 to 95 K/ps, with its pressure corrected to DFT's, to 45% of their starting temperature, and then to 300 K in a few ps. VASP, in r²SCAN+rVV10 without spin, then relaxed each glass's atoms and volume at 0 K. Springs kept the hot anions from pairing. So fast a quench leaves more disorder than a real glass has, and the composition may really crystallise or unmix.", "cell": "Number 1 of 6. One cell's values scatter about the glass's.", "atoms_in_the_cell": {"Nb": 11, "O": 70, "Ta": 17}, "structure": {"method": "A learned potential's quench, last relaxed in r²SCAN+rVV10 by our DFT code.", "cubic_cell_side_angstrom": 11.108, "positions_angstrom": {"Nb": [[1.66, 9.85, 4.98], [8.03, 10.09, 8.83], [1.83, 9.3, 8.68], [4.59, 9.63, 10.42], [1.11, 4.58, 8.17], [8.98, 3.4, 10.87], [6.71, 7.17, 1.3], [4.08, 4.93, 2.83], [9.65, 5.61, 3.25], [6.88, 4.88, 5.36], [7.24, 6.38, 8.92]], "O": [[6.0, 4.54, 3.81], [9.7, 10.9, 7.87], [1.54, 8.94, 6.84], [7.4, 4.02, 0.75], [10.77, 5.62, 4.97], [4.46, 3.62, 1.49], [5.52, 8.2, 0.23], [2.63, 5.63, 1.69], [4.56, 0.28, 9.64], [8.17, 3.59, 5.66], [8.32, 6.26, 2.15], [2.79, 0.05, 4.38], [7.35, 1.8, 3.23], [0.09, 0.97, 10.57], [7.97, 7.06, 10.91], [7.7, 9.32, 7.01], [1.36, 11.07, 8.48], [9.01, 9.89, 4.69], [9.87, 7.85, 6.48], [5.15, 4.94, 6.4], [0.03, 1.94, 2.29], [6.53, 8.21, 2.85], [4.04, 8.92, 5.71], [7.61, 0.7, 5.68], [4.16, 2.43, 7.68], [1.95, 3.35, 0.65], [1.38, 7.9, 4.58], [2.37, 0.56, 1.52], [4.75, 1.49, 3.05], [7.68, 5.35, 7.31], [5.58, 2.68, 10.07], [3.38, 3.93, 4.24], [9.84, 1.53, 4.45], [0.23, 10.81, 5.68], [7.3, 0.59, 9.18], [8.77, 7.59, 8.79], [10.07, 8.52, 1.18], [3.88, 8.99, 8.35], [6.24, 9.36, 9.17], [1.78, 5.11, 9.84], [10.4, 4.61, 7.87], [4.79, 10.56, 1.0], [9.37, 2.39, 9.28], [10.68, 3.86, 0.26], [7.02, 2.65, 7.82], [0.99, 2.64, 8.53], [9.05, 9.73, 10.31], [8.78, 1.87, 0.77], [0.27, 8.57, 9.39], [4.35, 6.61, 3.8], [10.95, 6.42, 10.86], [5.49, 10.99, 7.15], [5.3, 2.33, 5.44], [3.52, 9.12, 2.96], [0.62, 9.91, 3.23], [1.32, 6.36, 7.35], [9.94, 2.06, 6.99], [2.74, 9.28, 10.48], [2.26, 4.07, 6.72], [5.8, 5.57, 9.99], [0.05, 5.63, 2.2], [6.35, 8.2, 5.46], [9.17, 11.0, 2.37], [5.51, 5.8, 1.5], [6.03, 7.27, 7.88], [5.53, 10.41, 3.94], [8.03, 6.31, 4.85], [8.26, 4.57, 9.45], [9.22, 3.81, 3.0], [9.62, 7.78, 3.81]], "Ta": [[3.97, 3.57, 6.12], [8.35, 8.22, 5.41], [1.12, 5.16, 0.61], [5.56, 1.43, 8.5], [5.68, 4.12, 0.1], [3.86, 11.06, 2.57], [9.17, 1.84, 2.68], [9.85, 7.88, 10.45], [8.63, 3.56, 7.65], [5.44, 9.08, 7.16], [4.89, 8.39, 4.03], [10.94, 1.21, 8.68], [1.11, 1.73, 0.87], [10.03, 9.41, 2.82], [6.15, 1.04, 4.41], [9.47, 0.46, 5.89], [0.38, 7.04, 5.9]]}}, "density": {"method": "The volume that VASP's r²SCAN+rVV10 gave after the learned potential's quench.", "known_error": "It was 4% from the measured density (root mean square) in 45 oxide glasses and dense films.", "g_per_cm3": 6.32}, "thermal_conductivity": {"method": "Calculated by the harmonic theory of Allen and Feldman, in r²SCAN+rVV10 without spin, by our plane-wave PAW DFT code. That relaxed the cell's atoms again at its volume, to 0.003 eV/Å, and found its force constants by perturbation theory, at 500 eV and Γ. They were interpolated to 4×4×4 wavevectors, with the long-ranged forces of the Born charges. A mode's diffusivity sums its couplings to the others by the heat flux, and we gave that sum's delta function a Gaussian's standard deviation of 1.1 meV, which is four spacings of the lower half of the modes. The modes have Bose–Einstein statistics, and the structure is frozen at every temperature. Anharmonicity, the long free paths of sound waves, any electrons' heat and a film's interfaces are left out.", "known_error": "It usually reads low, and it failed its check on films. For about 55 bulk oxide glasses at room temperature, it gave a median 0.8 of the measured value, and 0.65 to 1.1 for eight in ten. About a quarter of those were measured as diffusivities, which we multiplied by our own heat capacities. For 19 oxide and nitride films the median was 0.8 too, but that range was 0.5 to 1.6, and it predicted the changes between one laboratory's films no better than assuming none. In–Zn and In–Ga–Zn oxides read 0.45 to 0.75, and no oxide of Hf or Zr could be checked. Other temperatures are nearly unchecked, and the cold values can be much lower still, as Si₃N₄'s was at 100 K.", "cautions": ["Some of these results are doubtful; see the notes after them."], "at_300_k_w_per_m_k": 0.714, "along_x_y_and_z_at_300_k_w_per_m_k": [0.684, 0.684, 0.775], "by_temperature_w_per_m_k": {"100 K": 0.372, "150 K": 0.505, "200 K": 0.597, "250 K": 0.665, "300 K": 0.714, "400 K": 0.78, "500 K": 0.818, "600 K": 0.842}, "notes_on_the_results": {"cautions": ["In this cell, some interpolated modes away from Γ are imaginary, and are left out."]}}, "dielectric_response": {"method": "Perturbation theory in r²SCAN+rVV10 by our DFT code, on a shifted 2×2×2 mesh, with the ions' part from the harmonic modes at Γ. One soft mode can dominate that part in a cell.", "known_error": "These weren't themselves checked against measurements. In 356 oxide cells both constants were a median 2% above those of a method in VASP, whose static constant erred by about 25% against measured oxides. That one was 1.6 to 1.8 times too high for five of nine films with much La or Zr, and only 0.4 to 0.6 of the four highest measured constants, those of Nb₂O₅, SrTa₂O₆, LaLuO₃ and a bismuth borate.", "electronic_dielectric_constant": 4.55, "static_dielectric_constant": 24.2, "mean_born_charges_e": {"Nb": 6.3, "O": -2.58, "Ta": 6.53}}, "run_times": ["r²SCAN+rVV10 relaxation, perturbation theory with a field and Allen–Feldman sums in our DFT code (98 atoms): 465 s on 16 vCPUs (AMD EPYC)."]}